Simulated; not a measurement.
{"formula": "YPd4As2", "space_group": "Cmmm", "property": "orbital make-up of the electronic states", "method": {"name": "r²SCAN, with Löwdin's projections of the states", "program": "our DFT code", "known_error": "In our tests on 61 crystals, our DFT code and VASP agreed within 0.05 eV on a centre and 1 point on a share nine times in ten, but another choice of orbitals often changes a share by 10 to 60% of itself, and typically moves a centre by 0.1 eV, or by 0.3 for an early metal's d and 0.7 for a metal's p."}, "notes": ["Our DFT code projects the states on free atoms' orbitals, made orthogonal by Löwdin's method, and our own script averages over energy, so counts and shares are approximate.", "A shell's centre is the mean energy of the middle 80% of its filled states, over all its element's atoms, and its marks are the means around their 10% and 90% points. Its count includes its share of the bonds, so a formally empty shell has one too.", "Energies are from the Fermi level, and states are counted down to −12 eV, or −17 for Y 4d, As 4s and As 4p. A shell may have gaps between its marks, so its centre is a mean and needn't be a level. Weight in a distant band can pull a mark far out, and the centre too.", "Densities of states are of both spins, and are converged to about 5%, except beside narrow peaks and in dips. Those at the Fermi level are averaged over about 0.1 eV, so beside a steep edge they take in its tail.", "The rest of the states lies in shells that aren't named, such as most elements' outer s, or in no orbital, as between the atoms. Most metals' empty p shells aren't projected on, so their neighbours' counts and shares take in part of that weight.", "The d shell of Y is wide enough to take in part of the neighbours' states, so its weight in the filled states and at the Fermi level can be too high."], "caution": "The crystal's structure or ground state is in some doubt; see the notes after the results.", "structure": {"cell": {"a": 4.306, "b": 13.101, "c": 4.35}, "sites": [["Y", "2a", 0, 0, 0], ["Pd", "4i", 0, 0.3235, 0], ["Pd", "4j", 0, 0.1785, 0.5], ["As", "4j", 0, 0.4062, 0.5]], "relaxed_in": "r²SCAN", "starting_structure": "a calculated one from the Alexandria database"}, "values": {"filled_shells": {"Y 4d": {"electrons_per_atom": 1.9, "centre_eV": -3.0, "lower_mark_eV": -8.3, "upper_mark_eV": -0.4}, "Pd 4d": {"electrons_per_atom": 9.3, "centre_eV": -3.14, "lower_mark_eV": -5.1, "upper_mark_eV": -1.4}, "As 4s": {"electrons_per_atom": 1.5, "centre_eV": -12.35, "lower_mark_eV": -13.9, "upper_mark_eV": -6.1}, "As 4p": {"electrons_per_atom": 3.6, "centre_eV": -4.76, "lower_mark_eV": -7.1, "upper_mark_eV": -1.0}}, "states_at_the_fermi_level_per_eV_per_atom": 0.38, "mean_states_per_eV_per_atom_in_ranges_from_the_fermi_level": {"−1.5 to 0 eV": 0.6, "−0.3 to 0 eV": 0.36, "0 to 0.3 eV": 0.4, "0 to 1.5 eV": 0.35}, "shares_at_the_fermi_level_percent": {"Pd 4d": 37, "As 4p": 20, "Y 4d": 20, "As 4s": 4, "the rest": 18}, "states_at_the_fermi_level_per_eV_per_atom_of_its_element": {"Y 4d": 0.53, "Pd 4d": 0.25, "As 4s": 0.057, "As 4p": 0.27}}, "ground_state": {"method": "r²SCAN", "program": "our DFT code", "energy_above_hull_meV_per_atom": 80, "magnetic_order": "none"}, "notes_on_the_results": {"notes": ["Within 1.5 eV of the Fermi level the density of states, per eV and atom and averaged over about 0.1 eV, is highest (0.83) at −0.85 eV. Within 1.5 eV of the Fermi level it is lowest (0.31) at +0.85 eV.", "The remaining notes are on the crystal's structure and ground state.", "Another structure of this formula, one built by analogy with a form of YNi₄As₂, in space group P4_2/mnm, lies 71 meV per atom below the crystal."]}, "run_times": {"this_property": ["Our DFT code, r²SCAN single point with density of states (7 atoms, 648 k-points, 3,840-point k-mesh for the density of states): 18 s on 16 vCPUs (AMD EPYC)."]}}